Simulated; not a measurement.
{"formula": "CdZr4(PO4)6", "space_group": "R-3", "property": "surface energy and band edges", "of": {"face": "(1 0 -1 1)", "termination": "O, with O at 0.86 Å, P at 1.12 Å, O at 1.20 Å, O at 1.45 Å and Zr at 1.76 Å beneath it as cut"}, "method": {"name": "r²SCAN on a slab, with HSE06 for the band edges that are marked so", "program": "dft", "known_error": "In our tests on ten faces, ionisation energies were on average 0.4 eV off in HSE06 and 0.8 in r²SCAN, and up to 1.1 and 1.7 too low (MgO), and seven faces' affinities 0.3 and 0.4 eV off on average, and up to 0.9 and 1.2; the surface energy is untested."}, "notes": ["The band edges are the crystal's own, and leave out the face's states in the gap.", "The cut isn't flat, but goes round some atoms.", "The cut breaks 8.6 Zr–O (2.01 to 2.09 Å) bonds per nm², for the two new faces together.", "The slab is bare and stoichiometric. A learned potential (PET-OMat) chose its cut and starting positions, from which r²SCAN relaxed it, with its middle held. A reconstruction may have been missed.", "The remaining notes are on the crystal's structure and ground state.", "The gap in r²SCAN is typically 20 to 30% too narrow, by our tests."], "caution": "Some of these results are doubtful; see the notes after them.", "structure": {"cell": {"a": 8.901, "c": 22.205}, "sites": [["Cd", "3a", 0, 0, 0], ["Zr", "6c", 0, 0, 0.1479], ["Zr", "6c", 0, 0, 0.3643], ["P", "18f", 0.0113, 0.2936, 0.7463], ["O", "18f", 0.0123, 0.1974, 0.8037], ["O", "18f", 0.0259, 0.202, 0.6909], ["O", "18f", 0.028, 0.208, 0.4133], ["O", "18f", 0.0245, 0.8379, 0.9196]], "relaxed_in": "r²SCAN", "starting_structure": "a calculated one from the Materials Project", "slab": {"atoms": 105, "thickness_A": 21.8, "surface_cell": {"a": 8.9, "b": 9.01, "gamma": 119.6}}}, "values": {"surface_energy_J_per_m2": 1.33, "ionisation_energy_eV": 8.99, "electron_affinity_eV": 4.34, "ionisation_energy_hse06_eV": 9.86, "electron_affinity_hse06_eV": 3.98, "gap_at_face_eV": 3.27, "filled_surface_states_above_valence_top_eV": 1.37, "tensile_surface_stress_averaged_over_directions_N_per_m": 0.7, "outer_atoms_move_out_from_slab_middle_A": {"O": -1.27}}, "ground_state": {"method": "r²SCAN", "program": "dft", "energy_above_hull_meV_per_atom": 0, "magnetic_order": "none"}, "notes_on_the_results": {"notes": ["Relaxing moves O atoms by up to 1.5 Å, so the values are of a face that has rearranged, and may no longer end as it was cut.", "The surface stress isn't converged with thickness: a thinner slab gives 1.2 N/m."]}, "run_times": {"this_property": ["The learned potential PET-OMat, first guess at the structure, which DFT may not use (35 atoms): 12 s on 4 vCPUs (AMD EPYC).", "The learned potential PET-OMat, screening and relaxations of candidate slabs, 5 runs: from 2.7 min (at most 128 atoms, 1 face) to 16 min (at most 128 atoms, 9 faces) on 16 vCPUs, summing to 40 min.", "r²SCAN single point, 10 runs: from 11 s (70 atoms, 4 k-points, cell with vacuum) to 4.3 min (105 atoms, 42 k-points, cell with vacuum) on 16 vCPUs, summing to 11 min.", "r²SCAN single point, 4 runs (35 atoms, 36 k-points): 36 to 71 s each on 4 vCPUs (Intel Xeon), summing to 3.7 min.", "r²SCAN relaxation in a fixed cell, 5 runs (4 k-points, cell with vacuum): from 18 s (70 atoms, 6 steps) to 94 s (105 atoms, 9 steps) on 16 vCPUs, summing to 4.0 min.", "r²SCAN single point with band energies, 2 runs (105 atoms, 9 k-points, cell with vacuum): 70 s (bands at 8 k-points) and 72 s (bands at 17 k-points) on 16 vCPUs (Intel Xeon).", "r²SCAN single point with band energies (35 atoms, 16 k-points, bands at 1 k-point): 21 s on 4 vCPUs (Intel Xeon).", "HSE06 single point with band energies (35 atoms, 16 k-points, bands at 1 k-point): 17 s on 16 vCPUs (AMD EPYC).", "HSE06 single point, 2 runs (70 atoms, 4 k-points, cell with vacuum): 50 to 80 s each on 16 vCPUs (AMD EPYC).", "Together these used 16 vCPU-hours.", "These runs were for 4 cuts of its faces together."]}}